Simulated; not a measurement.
{"formula": "CH5N3", "space_group": "P2_12_12_1", "property": "electric field gradients and quadrupole couplings", "method": {"name": "r²SCAN+rVV10", "program": "dft", "known_error": "In our tests on 74 crystals, 83 quadrupole couplings of various elements lay typically 10% from the measured ones, and within 25% four times in five, though small ones can be far off."}, "notes": ["The gradients are for atoms at rest. Vzz is the tensor's principal value of largest size. A coupling is the size of eQVzz/h, for the isotope's tabulated quadrupole moment Q (Stone, IAEA, INDC(NDS)-0833, 2021). A site's number counts its element's sites in the structure's order.", "Our tests had no ²H, and no ¹⁴N in a molecule. Where water or a CH₃, NH₃ or NH₄ group turns, a measured coupling is an average, and can be far smaller.", "The remaining notes are on the crystal's structure and ground state.", "In a crystal of molecules, the gap in r²SCAN+rVV10 was typically 35 to 45% narrower than by G₀W₀ in our tests."], "caution": "Some of these results are doubtful; see the notes after them.", "values": {"sites": {"C": {"Vzz_1e21_V_per_m2": -3.93, "asymmetry": 0.12}, "H1": {"Vzz_1e21_V_per_m2": 3.48, "asymmetry": 0.07, "isotope": "2H", "quadrupole_coupling_size_MHz": 0.24, "highest_NQR_line_MHz": 0.184}, "H2": {"Vzz_1e21_V_per_m2": 2.38, "asymmetry": 0.0, "isotope": "2H", "quadrupole_coupling_size_MHz": 0.164, "highest_NQR_line_MHz": 0.123}, "H3": {"Vzz_1e21_V_per_m2": 2.65, "asymmetry": 0.02, "isotope": "2H", "quadrupole_coupling_size_MHz": 0.183, "highest_NQR_line_MHz": 0.138}, "H4": {"Vzz_1e21_V_per_m2": 2.57, "asymmetry": 0.02, "isotope": "2H", "quadrupole_coupling_size_MHz": 0.178, "highest_NQR_line_MHz": 0.134}, "H5": {"Vzz_1e21_V_per_m2": 2.49, "asymmetry": 0.02, "isotope": "2H", "quadrupole_coupling_size_MHz": 0.172, "highest_NQR_line_MHz": 0.13}, "N1": {"Vzz_1e21_V_per_m2": 3.15, "asymmetry": 0.42, "Vzz_axis": "at 86° to its shortest bond (to C)", "isotope": "14N", "quadrupole_coupling_size_MHz": 1.56, "highest_NQR_line_MHz": 1.33}, "N2": {"Vzz_1e21_V_per_m2": 5.97, "asymmetry": 0.64, "Vzz_axis": "at 41° to the line to its nearest atom, an H", "isotope": "14N", "quadrupole_coupling_size_MHz": 2.95, "highest_NQR_line_MHz": 2.68}, "N3": {"Vzz_1e21_V_per_m2": -0.24, "asymmetry": 0.9, "Vzz_axis": "towards a neighbouring H", "isotope": "14N", "quadrupole_coupling_size_MHz": 0.117, "highest_NQR_line_MHz": 0.114}}}, "structure": {"cell": {"a": 6.363, "b": 6.463, "c": 7.135}, "sites": [["C", "4a", 0.2364, 0.0197, 0.2108], ["H", "4a", 0.1023, 0.1536, 0.8728], ["H", "4a", 0.1096, 0.5802, 0.9151], ["H", "4a", 0.1406, 0.5158, 0.4246], ["H", "4a", 0.181, 0.4106, 0.0834], ["H", "4a", 0.2203, 0.3437, 0.5889], ["N", "4a", 0.1078, 0.1462, 0.172], ["N", "4a", 0.1237, 0.1194, 0.7344], ["N", "4a", 0.2323, 0.5347, 0.0031]], "relaxed_in": "r²SCAN+rVV10", "starting_structure": "a calculated one from the Materials Project"}, "ground_state": {"method": "r²SCAN+rVV10", "program": "dft", "energy_above_hull_meV_per_atom": 85, "magnetic_order": "none"}, "notes_on_the_results": {"notes": ["By Löwdin's projections, N1's p orbital along the axis of Vzz holds 1.24 electrons, and the two across it 1.39 each on average; N2's p orbital along the axis of Vzz holds 1.20 electrons, and the two across it 1.52 each on average; N3's p orbital along the axis of Vzz holds 1.42 electrons, and the two across it 1.41 each on average. These counts move charge from anions to cations, so they compare only between sites with like neighbours, and to about 0.03 electron. In our tests such counts followed large changes of a gradient, but not always those of about 10%.", "Where the asymmetry is near 1, Vzz's sign and axis say little."]}, "run_times": {"this_property": ["r²SCAN+rVV10 single point with electric field gradients (36 atoms, 128 k-points): 7 s on 16 vCPUs (AMD EPYC).", "r²SCAN+rVV10 single point (36 atoms, 128 k-points): 12 s on 16 vCPUs (AMD EPYC).", "Together these used 5.1 vCPU-minutes."]}}